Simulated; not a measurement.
{"formula": "Ni5SbAs", "space_group": "P4/mmm", "property": "orbital make-up of the electronic states", "method": {"name": "r²SCAN, with Löwdin's projections of the states", "program": "our DFT code", "known_error": "In our tests on 61 crystals, our DFT code and VASP agreed within 0.05 eV on a centre and 1 point on a share nine times in ten, but another choice of orbitals often changes a share by 10 to 60% of itself, and typically moves a centre by 0.1 eV, or by 0.3 for an early metal's d and 0.7 for a metal's p."}, "notes": ["Our DFT code projects the states on free atoms' orbitals, made orthogonal by Löwdin's method, and our own script averages over energy, so counts and shares are approximate.", "A shell's centre is the mean energy of the middle 80% of its filled states, over all its element's atoms, and its marks are the means around their 10% and 90% points. Its count includes its share of the bonds, so a formally empty shell has one too.", "Energies are from the Fermi level, and states are counted down to −12 eV, or −17 for Sb 5s, Sb 5p, As 4s and As 4p. A shell may have gaps between its marks, so its centre is a mean and needn't be a level. Weight in a distant band can pull a mark far out, and the centre too.", "Densities of states are of both spins, and are converged to about 5%, except beside narrow peaks and in dips. Those at the Fermi level are averaged over about 0.1 eV, so beside a steep edge they take in its tail.", "The rest of the states lies in shells that aren't named, such as most elements' outer s, or in no orbital, as between the atoms. Most metals' empty p shells aren't projected on, so their neighbours' counts and shares take in part of that weight.", "These states are calculated without spin–orbit coupling, which would split Sb 5p."], "caution": "The crystal's structure or ground state is in some doubt; see the notes after the results.", "values": {"filled_shells": {"Ni 3d": {"electrons_per_atom": 8.9, "centre_eV": -2.11, "lower_mark_eV": -4.0, "upper_mark_eV": -1.0}, "Sb 5s": {"electrons_per_atom": 1.6, "centre_eV": -11.24, "lower_mark_eV": -12.4, "upper_mark_eV": -6.1}, "Sb 5p": {"electrons_per_atom": 3.7, "centre_eV": -5.35, "lower_mark_eV": -7.4, "upper_mark_eV": -2.3}, "As 4s": {"electrons_per_atom": 1.6, "centre_eV": -13.02, "lower_mark_eV": -13.8, "upper_mark_eV": -8.8}, "As 4p": {"electrons_per_atom": 3.9, "centre_eV": -5.43, "lower_mark_eV": -7.2, "upper_mark_eV": -2.4}}, "states_at_the_fermi_level_per_eV_per_atom": 0.77, "mean_states_per_eV_per_atom_in_ranges_from_the_fermi_level": {"−1.5 to 0 eV": 1.36, "−0.3 to 0 eV": 0.67, "0 to 0.3 eV": 0.7, "0 to 1.5 eV": 0.46}, "shares_at_the_fermi_level_percent": {"Ni 3d": 75, "Sb 5p": 9, "As 4p": 7, "As 4s": 1, "Sb 5s": 1, "the rest": 7}, "states_at_the_fermi_level_per_eV_per_atom_of_its_element": {"Ni 3d": 0.82, "Sb 5s": 0.042, "Sb 5p": 0.51, "As 4s": 0.065, "As 4p": 0.36}}, "structure": {"cell": {"a": 3.761, "c": 6.345}, "sites": [["Ni", "1a", 0, 0, 0], ["Ni", "4i", 0, 0.5, 0.283], ["Sb", "1c", 0.5, 0.5, 0], ["As", "1b", 0, 0, 0.5]], "relaxed_in": "r²SCAN", "starting_structure": "a calculated one from the Alexandria database"}, "ground_state": {"method": "r²SCAN", "program": "our DFT code", "energy_above_hull_meV_per_atom": 12, "magnetic_order": "ferromagnetic", "kind_of_order_is_decided_in_this_method": false}, "notes_on_the_results": {"notes": ["Within 1.5 eV of the Fermi level the density of states, per eV and atom and averaged over about 0.1 eV, is highest (3.70) at the lower end of that range. Within 1.5 eV of the Fermi level it is lowest (0.28) at the upper end of that range.", "The remaining notes are on the crystal's structure and ground state.", "The magnetic order is undecided, since the lowest states are too close to rank with confidence. DFT often gives a metal weak moments that the real one lacks, so this one's may not be real.", "The moments vanish in a run with spin–orbit coupling, so the magnetic order that is given may exist only without it."]}, "run_times": {"this_property": ["Our DFT code, r²SCAN single point with density of states (7 atoms, 600 k-points, 3,564-point k-mesh for the density of states, spin-polarised): 42 s on 16 vCPUs (AMD EPYC)."]}}